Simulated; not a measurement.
{"formula": "Cu5ZnP", "space_group": "P4/mmm", "property": "plasma frequency and Fermi velocity", "method": {"name": "r²SCAN", "program": "The DFT code and BoltzTraP2 26.3.1", "known_error": "In our tests on 28 metals, its plasma frequencies missed the measured ones by 13% in the median and were mostly too high, most of all in the magnets Fe and FeSn, at 1.7 and 2.6 times the measured."}, "notes": ["BoltzTraP2 interpolated the bands from 220 irreducible k-points. The sums over the Fermi surface are at 300 K, without spin–orbit coupling. The plasma frequency is Drude's, unscreened. All electrons are taken to have one mean free path λ, which isn't calculated. Correlations that make electrons heavier are left out."], "values": {"plasma_frequency_eV": 6.57, "rms_fermi_velocity_1e5_m_per_s": 8.03, "resistivity_times_mean_free_path_1e-16_ohm_m2": 9.45, "lowest_plasma_frequency_eV": 6.5, "highest_plasma_frequency_eV": 6.72, "resistivity_times_mean_free_path_along_best_axis_1e-16_ohm_m2": 9.42, "resistivity_times_mean_free_path_along_worst_axis_1e-16_ohm_m2": 9.47}, "structure": {"cell": {"a": 3.783, "c": 6.147}, "sites": [["Cu", "1a", 0, 0, 0], ["Cu", "4i", 0, 0.5, 0.281], ["Zn", "1c", 0.5, 0.5, 0], ["P", "1b", 0, 0, 0.5]], "relaxed_in": "r²SCAN", "starting_structure": "a calculated one from the Alexandria database"}, "ground_state": {"method": "r²SCAN", "program": "dft", "energy_above_hull_meV_per_atom": 41, "magnetic_order": "none"}, "notes_on_the_results": {"notes": ["The plasma frequency is 6.50 eV in the ab plane and 6.72 along c, with a root mean square of 6.57. On their own k-mesh, these sums have 0.32 states per eV and atom at the Fermi level.", "The resistivity times λ is 9.47 × 10⁻¹⁶ Ω m² in the ab plane and 9.42 along c, with a harmonic mean of 9.45."]}, "run_times": {"this_property": ["r²SCAN single point with band energies, 3 runs (7 atoms, 512 k-points): from 11 s (bands at 90 k-points) to 24 s (bands at 320 k-points) on 4 vCPUs (AMD EPYC), summing to 51 s.", "BoltzTraP2, band interpolation and Boltzmann transport, 2 runs (7 atoms, 5 bands): 10 s (90 irreducible k-points) and 12 s (220 irreducible k-points) on 4 vCPUs (Intel Xeon).", "Together these used 4.9 vCPU-minutes."]}}